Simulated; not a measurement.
{"formula": "AgMgVO4", "space_group": "Pnma", "property": "point defect", "of": {"defect": "Ag on Mg's site"}, "method": {"name": "DD-RSH-CAM supercell at one k-point, with the atoms held where r²SCAN left them after a search in PBEsol, and corrected for its size", "program": "VASP 6.6.1, with our DFT code for the band gap and the permittivities, and pydefect 0.10.1 for the correction", "known_error": "This sort of defect wasn't checked systematically, but donors' levels deeper than 0.1 eV were 0.4 eV from measured ones on average, and anion vacancies' 0.2 eV."}, "notes": ["Charges from +1 to −3 were calculated, in a supercell of 112 atoms whose images lie 11.6 Å apart. There, at one mean-value k-point, away from Γ, VASP relaxed 16 defect structures with PBEsol, and then, with r²SCAN, the best at each charge that the defect held. A relaxation stops, often at its first step in the second functional, once it is predicted to gain under 4 meV more in the first or 8 meV in the second, and that gain is counted. One that runs out of steps may have up to 50 meV left. The size correction (after Kumagai and Oba) uses a static permittivity of 13 to 30 by axis.", "Where Ag has a partly filled d or f shell, its levels are less sure, since its structures and spins come from semilocal functionals, and a hybrid too can misplace such a shell.", "Each charge's spin was chosen at a k-point that splits degenerate levels, and in PBEsol unless another came close there, so a higher one may be the true one. Only the nearest neighbours are listed, so longer bonds may be left out.", "The remaining notes are on the crystal's structure and ground state.", "r²SCAN puts Cu's and Ag's filled d levels too high, so such a compound's gap is typically 0.8 to 1.5 eV too narrow, and can close."], "caution": "Some of these results are doubtful; see the notes after them.", "values": {"host_band_gap_eV": 5.24, "stable_charges": [1, 0, -1], "transition_levels": [{"charges": "+1/0", "above_valence_band_eV": 0.33, "below_conduction_band_eV": 4.91}, {"charges": "0/-1", "above_valence_band_eV": 1.75, "below_conduction_band_eV": 3.49}]}, "structure": {"cell": {"a": 9.408, "b": 6.705, "c": 5.315}, "sites": [["Ag", "4c", 0.1507, 0.25, 0.4973], ["Mg", "4a", 0, 0, 0], ["V", "4c", 0.3218, 0.25, 0.023], ["O", "4c", 0.1348, 0.25, 0.0584], ["O", "4c", 0.3841, 0.25, 0.7141], ["O", "8d", 0.1144, 0.5516, 0.6833]], "relaxed_in": "r²SCAN", "starting_structure": "a calculated one from the Materials Project"}, "ground_state": {"method": "r²SCAN", "program": "our DFT code", "energy_above_hull_meV_per_atom": 11, "magnetic_order": "none"}, "notes_on_the_results": {"notes": ["VASP then ran DD-RSH-CAM on three of the defect's structures and on the perfect cell, with the atoms held. Those are the states that were stable in r²SCAN or might become so, with any other spin that lay lowest in PBEsol but that neither of the two could hold, and the hybrid hasn't tested any other charge. The valence-band top is the perfect cell's highest level, moved by r²SCAN's step from its k-point to the true top, and the gap of 5.2 eV is DD-RSH-CAM's by our DFT code. DD-RSH-CAM's share of exact exchange falls from 100% at short range to 23% at long range, which is the inverse of the crystal's electronic permittivity, and is half way between at 0.3 Å. Where a band edge is made of d levels whose shell isn't full, DD-RSH-CAM's gap can be far too wide: by 1 to 3 eV in the monoxides from MnO to NiO (Liu et al., 2020, J. Phys.: Condens. Matter 32, 015502). In our tests it is 0.7 eV too wide in TiO₂, whose shell is empty, and in LiCoO₂, whose cobalt has no moment, it is 6.5 eV where HSE06 gives 4.2.", "As the Fermi level rises through the gap, the defect's charge goes from +1 to 0, then −1. (+1/0) lies 0.33 eV above the valence-band top and 4.91 eV below the conduction-band bottom. (0/−1) lies 1.75 eV above the valence-band top and 3.49 eV below the conduction-band bottom.", "Counting from the valence-band top, the study from r²SCAN's energies, in HSE06's gap of 3.8 eV, has (+1/0) at 0.65 eV; (0/−1) at 1.27 eV. That puts (+1/0) 3.17 eV and (0/−1) 2.55 eV below HSE06's conduction-band bottom.", "At a charge of −1, it has 6 O at 2.25 to 2.58 Å, where Mg had 6 O at 2.03 to 2.30 Å. At a charge of 0, with one unpaired electron and 55% of the atoms' spin on one Ag, it has 4 O at 2.10 to 2.22 Å, where Mg had 6 O at 2.03 to 2.30 Å (of which 2 O are now 2.58 Å away). At a charge of +1, it has 4 O at 2.04 to 2.13 Å, where Mg had 6 O at 2.03 to 2.30 Å (of which 2 O are now 2.58 Å away).", "At a charge of +1, DD-RSH-CAM leaves a force of 1.5 eV/Å, net of any in the perfect cell, on an atom, so that state might gain up to some tenths of an eV by relaxing."]}, "run_times": {"this_property": ["Our DFT code, r²SCAN DFPT permittivity and Born charges with their ground state (28 atoms, 48 k-points, further k-points of its own for the field's response): 31 s on 16 vCPUs (AMD EPYC).", "Our DFT code, RPA@r²SCAN dielectric matrix at one q-point with its ground state (28 atoms, 2 k-points, 1,399 empty bands, 150 eV screening cutoff): 46 s on 16 vCPUs (AMD EPYC).", "Our DFT code, DD-RSH-CAM single point (28 atoms, 32 k-points): 2.6 min on 16 vCPUs (AMD EPYC).", "Our DFT code, DD-RSH-CAM's screened stand-in single point with band energies (28 atoms, 32 k-points, bands at 3 k-points): 3.5 min on 16 vCPUs (AMD EPYC).", "Our DFT code, r²SCAN single point (28 atoms, 36 k-points): 16 s on 4 vCPUs (AMD EPYC).", "Our DFT code, HSE06 single point with band energies (28 atoms, 32 k-points, bands at 3 k-points): 2.3 min on 16 vCPUs (AMD EPYC).", "Our DFT code, r²SCAN single point with band energies (28 atoms, 64 k-points, bands at 4 k-points): 22 s on 4 vCPUs (AMD EPYC).", "Our DFT code, r²SCAN DFPT Γ-point phonons, permittivity and Born charges with their ground state (28 atoms, 48 k-points, further k-points of its own for the field's response): 2.2 min on 16 vCPUs (AMD EPYC).", "pydefect, finite-size charge corrections, 17 runs: 2 to 3 s each on 4 vCPUs (AMD EPYC), summing to 48 s.", "Its runs, timed or not, include those on the perfect crystal, and the semilocal search for the defect's structures."]}}